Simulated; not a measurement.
{"formula": "CsBiSnCl6", "space_group": "P312", "property": "refractive index and optical absorption", "method": {"name": "r²SCAN+rVV10 by independent particles, moved to HSE06's gap, without excitons, local fields, phonons or spin–orbit coupling", "program": "dft", "known_error": "In our tests on 54 crystals with direct gaps over 1.2 eV, it missed the refractive index measured below the gap by 3% on average, while Abbe numbers were about a quarter too high, and absorption near the edge was often only half the measured."}, "notes": ["If p, d or f levels of Bi form a band edge, spin–orbit coupling mixes them, which can brighten a weak or forbidden transition, though not one that parity forbids, and can shrink the spread between polarisations.", "The onsets share the error of HSE06's gap. In our tests on 56 compounds of Tl, Pb or Bi, HSE06 without spin–orbit coupling missed the measured gap by 0.5 eV on average, and was usually too wide.", "The remaining notes are on the crystal's structure and ground state.", "Without spin–orbit coupling, the gap in r²SCAN+rVV10 of a compound of Pb, Bi or Po can be far wider than the real one, as it is in PbTe and Bi₂Te₃.", "With spin–orbit coupling a gap in r²SCAN+rVV10 is usually too narrow, so it needn't be nearer the real one than the gap without."], "caution": "Some of these results are doubtful; see the notes after them.", "values": {"refractive_index_at_long_wavelengths": 1.86, "electronic_permittivity": 3.46, "refractive_index_at_589_nm": 1.92, "refractive_index_at_589_nm_by_polarisation": {"across c": 1.93, "along c": 1.91}, "birefringence_at_long_wavelengths": 0.016, "birefringence_at_589_nm": 0.019, "abbe_number": 19, "onset_of_direct_absorption_at_1_per_μm_eV": 3.97, "onset_above_band_gap_eV": 0.23, "onset_of_direct_absorption_at_10_per_μm_eV": 4.97, "direct_absorption_at_589_nm_per_μm": 0, "efficiency_of_an_ideal_solar_cell_0.5_μm_thick_by_direct_absorption_percent": 0.1}, "structure": {"cell": {"a": 7.275, "c": 7.255}, "sites": [["Cs", "1a", 0, 0, 0], ["Bi", "1d", "1/3", "2/3", 0.5], ["Sn", "1f", "2/3", "1/3", 0.5], ["Cl", "6l", 0.0126, 0.3872, 0.2784]], "relaxed_in": "r²SCAN+rVV10", "starting_structure": "a calculated one from the Alexandria database"}, "ground_state": {"method": "r²SCAN+rVV10", "program": "dft", "energy_above_hull_meV_per_atom": 68, "magnetic_order": "none"}, "notes_on_the_results": {"notes": ["Every transition is moved up by 0.56 eV, which makes the least direct gap 3.81 eV, as in HSE06. The band gap in HSE06 is 3.74 eV, and without phonons nothing is absorbed between the two.", "The transition across r²SCAN+rVV10's least direct gap, at A, is weak: its Kane energy 2|p|²/m is 0.20 eV, as a mean over polarisations (0.00 across c and 0.60 along c). The first transition at that point whose mean Kane energy is 1 eV or more lies 0.91 eV higher.", "Some polarisation reaches 1 per μm at 3.85 eV, and at 4.07 eV all of them do, a spread of 0.22 eV. By axis, it is first reached at 4.07 eV across c and 3.85 eV along c.", "Up to 11 eV, the mean ε₂, smoothed by 0.1 eV, has 6 peaks, of which the lowest in energy and the most prominent are 0.50 at 4.4 eV, 8.3 at 5.4 eV, 6.6 at 6.4 eV and 4.7 at 7.2 eV.", "Spin–orbit coupling, which is left out, narrows the least direct gap by 0.86 eV, and may move the onsets by as much. A solar cell's efficiency could be far from this one."]}, "run_times": {"this_property": ["HSE06 single point with band energies (9 atoms, 3×3×3 k-mesh, bands at 4 k-points): 18 s on 16 vCPUs (AMD EPYC).", "r²SCAN+rVV10 single point with independent-particle optics (9 atoms, 4×4×4 k-mesh, 97 bands, k·p interpolation between the k-points): 31 s on 4 vCPUs (AMD EPYC).", "r²SCAN+rVV10 single point with independent-particle optics (9 atoms, 4×4×4 k-mesh, 1 k-point for the optics, 23 empty bands): 38 s on 4 vCPUs (Intel Xeon).", "Together these used 9.4 vCPU-minutes."]}}